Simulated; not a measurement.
{"formula": "Mn2Pd6B", "space_group": "P4/mmm", "property": "magnetic moments under pressure", "method": {"name": "r²SCAN, from cells of slightly less and more volume with the shape and atoms relaxed, at 0 K", "program": "dft", "known_error": "In our tests of r²SCAN on three strongly magnetic metals, the net moment's fall with pressure was within 12% of the measured one in two of them, but three times too small in YFe₂, and in 29 crystals whose d ln m/d ln V was 1 or more, another meta-GGA found no magnetic order in half, and typically differed by a factor of two in the rest."}, "notes": ["The remaining notes are on the crystal's structure and ground state.", "r²SCAN can give a metal moments that are too large, or that the real one lacks, and can choose the wrong order."], "values": {"log_moment_slope_with_log_volume": 0.14, "hydrostatic_bulk_modulus_GPa": 159}, "structure": {"cell": {"a": 4.127, "c": 7.638}, "sites": [["Mn", "2g", 0, 0, 0.2659], ["Pd", "2e", 0, 0.5, 0.5], ["Pd", "2f", 0, 0.5, 0], ["Pd", "2h", 0.5, 0.5, 0.2636], ["B", "1c", 0.5, 0.5, 0]], "relaxed_in": "r²SCAN", "starting_structure": "a calculated one, made by putting other elements into a structure from the Materials Project or the Crystallography Open Database and relaxing it with the learned potential PET-OMat"}, "ground_state": {"method": "r²SCAN", "program": "dft", "energy_above_hull_meV_per_atom": 66, "magnetic_order": "ferromagnetic"}, "notes_on_the_results": {"notes": ["With 2% less and more volume (steps of 0.02 in ln V), and the shape and atoms relaxed, in the same magnetic order, the pressure changes by +3.34 and −3.01 GPa, which is a bulk modulus of 159 GPa. Each 1% of volume changes a by 0.32% and c by 0.35%.", "The integral of the spin density's size, which is 1.10 μB per atom, changes by −0.28% when squeezed and by +0.27% when stretched, so d ln m/d ln V is 0.14. The net moment changes by −0.022 and +0.022 μB per formula unit.", "The remaining notes are on the crystal's structure and ground state.", "The crystal lies 66 meV per atom above another structure of this formula, one from Alexandria in space group Fm-3m."]}, "run_times": {"this_property": ["r²SCAN relaxation in a fixed cell, 5 runs (9 atoms, 648 k-points, spin-polarised): from 21 s (2 steps) to 37 s (4 steps) on 16 vCPUs (Intel Xeon), summing to 2.4 min."]}}